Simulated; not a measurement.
{"formula": "TeSe2", "space_group": "P-3m1", "property": "Seebeck coefficient against doping and temperature", "of": {"carriers": "holes"}, "method": {"name": "Boltzmann equation at a constant relaxation time, on HSE06's bands with spin–orbit coupling, as our own script fitted them to its levels and r²SCAN's", "program": "The DFT code and BoltzTraP2 26.3.1", "known_error": "In our tests on five undoped semimetals at 300 K, it had the wrong sign in two, and missed the measured coefficients by 8 to 79 μV/K, while it gave another, Fe₂VAl, a false gap of about 1 eV. In later tests with the DFT code on ScAs and WSi₂, whose bands overlap by over 1 eV, it had the right signs, and missed their small coefficients by up to 7 μV/K. In our tests on 16 doped crystals with gaps under 1 eV in r²SCAN, it missed 66 measured coefficients by 20 μV/K in the median, and nine in ten by under 70."}, "notes": ["BoltzTraP2 interpolated the bands from 563 k-points that symmetry leaves distinct, and misses further points near the edges by about 1 meV.", "The undoped values hang on the gap, and the coefficient above all on the assumption that electrons and holes have the same relaxation time.", "Each mass is that of one parabolic band with as many holes and the same conductivity or Seebeck coefficient. Those are of the holes alone, and count the undoped crystal's own among them.", "The values without an axis are for grains of all orientations side by side.", "While one sign of carrier conducts, the coefficient depends on how the relaxation time changes with energy, and not on its length. The second set of values has scattering in proportion to the density of states, which in doped crystals missed measurements by more, nearly always falling short, and sometimes had the wrong sign.", "Doping only moves the Fermi level in the static crystal's bands, which is crude at 10²¹ per cm³. Phonon drag and polarons are left out, and whether the crystal can be so doped or so heated isn't calculated.", "The remaining notes are on the crystal's structure and ground state.", "With spin–orbit coupling a gap in r²SCAN+rVV10 is usually too narrow, so it needn't be nearer the real one than the gap without."], "caution": "Some of these results are doubtful; see the notes after them.", "structure": {"cell": {"a": 3.944, "c": 6.107}, "sites": [["Te", "1a", 0, 0, 0], ["Se", "2d", "1/3", "2/3", 0.2727]], "relaxed_in": "r²SCAN+rVV10", "starting_structure": "a calculated one from the Alexandria database"}, "values": {"net_doping_per_cm3": [1e+18, 1e+19, 1e+20, 1e+21], "seebeck_coefficient_microvolt_per_K": {"300 K": [471, 348, 176, 65], "600 K": [23, 311, 274, 127], "900 K": [10, 106, 311, 168]}, "seebeck_coefficient_with_scattering_by_density_of_states_microvolt_per_K": {"300 K": [-149, 141, 81, 16], "600 K": [-134, -179, 56, 54], "900 K": [-88, -105, -115, 74]}, "seebeck_coefficient_by_axis_microvolt_per_K": {"a": {"300 K": [480, 363, 183, 68], "600 K": [5, 306, 280, 131], "900 K": [-7, 88, 313, 170]}, "c": {"300 K": [454, 317, 159, 57], "600 K": [84, 324, 254, 116], "900 K": [84, 174, 303, 159]}}, "conductivity_over_relaxation_time_1e18_per_ohm_m_s": {"300 K": [0.098, 0.89, 8.1, 60], "600 K": [0.73, 0.96, 6.9, 58], "900 K": [2.4, 2.3, 6.4, 54]}, "conductivity_over_relaxation_time_by_axis_1e18_per_ohm_m_s": {"a": {"300 K": [0.097, 0.88, 8.6, 68], "600 K": [0.85, 1.1, 7.6, 66], "900 K": [2.9, 2.7, 7.3, 63]}, "c": {"300 K": [0.1, 0.89, 7.2, 42], "600 K": [0.5, 0.76, 5.5, 40], "900 K": [1.4, 1.5, 4.7, 38]}}, "undoped_seebeck_coefficient_microvolt_per_K": {"300 K": -98, "600 K": -21, "900 K": 0}, "undoped_seebeck_coefficient_with_scattering_by_density_of_states_microvolt_per_K": {"300 K": -254, "600 K": -125, "900 K": -86}, "undoped_seebeck_coefficient_by_axis_microvolt_per_K": {"a": {"300 K": -122, "600 K": -38, "900 K": -17}, "c": {"300 K": -35, "600 K": 39, "900 K": 74}}, "undoped_conductivity_over_relaxation_time_1e18_per_ohm_m_s": {"300 K": 0.055, "600 K": 0.77, "900 K": 2.4}, "undoped_conductivity_over_relaxation_time_by_axis_1e18_per_ohm_m_s": {"a": {"300 K": 0.059, "600 K": 0.9, "900 K": 2.9}, "c": {"300 K": 0.045, "600 K": 0.51, "900 K": 1.4}}, "undoped_carriers_of_each_sign_per_cm3": {"300 K": 1.4e+17, "600 K": 2.7e+18, "900 K": 1.1e+19}, "fermi_level_below_the_valence_band_top_eV": {"300 K": [-0.07, -0.01, 0.07, 0.21], "600 K": [-0.17, -0.11, 0.01, 0.19], "900 K": [-0.24, -0.2, -0.06, 0.15]}, "conductivity_mass_in_electron_masses": {"300 K": [0.31, 0.32, 0.35, 0.47], "600 K": [0.39, 0.4, 0.41, 0.49], "900 K": [0.46, 0.46, 0.46, 0.52]}, "seebeck_mass_in_electron_masses": {"300 K": [1.4, 1.5, 1.7, 2.2], "600 K": [1.9, 1.9, 1.9, 2.4], "900 K": [2.2, 2.2, 2.2, 2.4]}, "highest_power_factor_over_relaxation_time_1e10_W_per_m_K2_s": {"300 K": 26, "600 K": 94, "900 K": 150}, "doping_at_that_power_factor_per_cm3": {"300 K": 2e+20, "600 K": 1e+21, "900 K": 1e+21}, "seebeck_coefficient_at_that_power_factor_microvolt_per_K": {"300 K": 138, "600 K": 127, "900 K": 168}, "gap_of_these_bands_eV": 0.15}, "ground_state": {"method": "r²SCAN+rVV10", "program": "dft", "energy_above_hull_meV_per_atom": 12, "magnetic_order": "none"}, "notes_on_the_results": {"notes": ["The bands are r²SCAN's, corrected by a fit to HSE06's own levels at 62 k-points. Near the edges the fit misses a point that is left out of it by about 7 meV, on average.", "The bands have a gap of 0.15 eV, against a gap of 0.02 eV in r²SCAN with spin–orbit coupling.", "Within 0.3 eV of their top, the valence bands have maxima at A (one valley), at a point near k = (0.18, 0, 0.2) (6 valleys, 0.04 eV lower) and at H (2 valleys, 0.16 eV lower). Here k is in the reciprocal axes of the conventional cell. Valleys with a barrier of under 15 meV between them count as one.", "The undoped crystal's own electrons and holes change the coefficient by 10 μV/K or more up to 10¹⁸ per cm³ at 300 K, up to 10¹⁹ at 600 K and up to 10²⁰ at 900 K, and the second set's often at heavier doping and lower temperature too. Those values hang on the gap, and on giving electrons and holes the same relaxation time.", "The highest power factor is sought among the dopings of 10¹⁷ to 10²¹ per cm³ that give the coefficient the carriers' own sign, and leave the Fermi level within 0.5 eV of the gap. At 600 and 900 K it is still rising at one of those limits.", "The remaining notes are on the crystal's structure and ground state.", "The crystal lies 12 meV per atom above another structure of this formula, one from the Materials Project in space group C2, whose strongest bonds, judged by their lengths, form chains.", "In r²SCAN+rVV10, a gap as narrow as this crystal's is often half the real one, or less."]}, "run_times": {"this_property": ["r²SCAN single point, 2 runs (3 atoms): 4 s (144 k-points) and 6 s (450 k-points) on 4 vCPUs (AMD EPYC).", "r²SCAN single point with band energies, 3 runs (3 atoms, 320 k-points): from 5 s (bands at 3 k-points) to 10 s (bands at 190 k-points) on 4 vCPUs (AMD EPYC), summing to 22 s.", "r²SCAN+SOC single point with band energies, 5 runs (3 atoms, 288 k-points): from 16 s (bands at 13 k-points) to 55 s (bands at 111 k-points) on 4 vCPUs (Intel Xeon), summing to 2.2 min.", "r²SCAN+SOC single point with band energies, 2 runs (3 atoms, 288 k-points): 10 s (bands at 255 k-points) and 12 s (bands at 166 k-points) on 16 vCPUs.", "Gaussian-process model of a hybrid's correction to the bands, 3 runs: 1 to 2 s each on 4 vCPUs (AMD EPYC), summing to 4 s.", "HSE06+SOC single point with band energies, 2 runs (3 atoms, 108 k-points, light settings): 66 s (bands at 24 k-points) and 66 s (bands at 19 k-points) on 16 vCPUs (Intel Xeon).", "BoltzTraP2, band interpolation and Boltzmann transport (3 atoms, 4 bands, 563 irreducible k-points): 20 s on 4 vCPUs (AMD EPYC).", "BoltzTraP2, band interpolation and search for valleys (3 atoms, 4 bands, 563 irreducible k-points): 18 s on 4 vCPUs (AMD EPYC).", "Together these used 55 vCPU-minutes."]}}